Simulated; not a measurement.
{"formula": "Rb3SbSe4", "space_group": "I-43m", "property": "refractive index and optical absorption", "method": {"name": "r²SCAN+rVV10 by independent particles, moved to HSE06's gap, without excitons, local fields, phonons or spin–orbit coupling", "program": "dft", "known_error": "In our tests on 54 crystals with direct gaps over 1.2 eV, it missed the refractive index measured below the gap by 3% on average, while Abbe numbers were about a quarter too high, and absorption near the edge was often only half the measured."}, "notes": ["If p, d or f levels of Sb form a band edge, spin–orbit coupling mixes them, which can brighten a weak or forbidden transition, though not one that parity forbids.", "The onsets share the error of HSE06's gap. In our tests on 150 semiconductors to which it gave 1 to 4 eV, HSE06 missed the measured gap by 0.3 eV on average, and was up to about 1 eV too narrow in ionic ones.", "The remaining notes are on the crystal's structure and ground state.", "The gap in r²SCAN+rVV10 is typically 20 to 30% too narrow, by our tests."], "caution": "Some of these results are doubtful; see the notes after them.", "structure": {"cell": {"a": 8.22}, "sites": [["Rb", "6b", 0, 0.5, 0.5], ["Sb", "2a", 0, 0, 0], ["Se", "8c", 0.1761, 0.1761, 0.1761]], "relaxed_in": "r²SCAN+rVV10", "starting_structure": "a calculated one from the Alexandria database"}, "values": {"refractive_index_at_long_wavelengths": 2.14, "electronic_permittivity": 4.56, "refractive_index_at_589_nm": 2.3, "abbe_number": null, "onset_of_direct_absorption_at_1_per_μm_eV": 2.85, "onset_above_band_gap_eV": 0.28, "onset_of_direct_absorption_at_10_per_μm_eV": 3.06, "direct_absorption_at_589_nm_per_μm": 0, "efficiency_of_an_ideal_solar_cell_0.5_μm_thick_by_direct_absorption_percent": 6.0}, "ground_state": {"method": "r²SCAN+rVV10", "program": "dft", "energy_above_hull_meV_per_atom": 11, "magnetic_order": "none"}, "notes_on_the_results": {"notes": ["Every transition is moved up by 0.66 eV, which makes the least direct gap 2.57 eV, as in HSE06. That is also its band gap.", "The transition across r²SCAN+rVV10's least direct gap, at H, is forbidden or nearly so: its Kane energy 2|p|²/m is under 0.01 eV. The first transition at that point whose mean Kane energy is 1 eV or more lies 2.06 eV higher.", "Up to 10 eV, the mean ε₂, smoothed by 0.1 eV, has peaks of 6.1 at 3.3 eV, 11 at 5.7 eV and 8.1 at 7.7 eV.", "The index rises by 0.1880 from 656 to 486 nm, for an Abbe number of 6.9, which doesn't count, since the crystal absorbs at or near those wavelengths.", "Sunlight (AM1.5G) offers 5.4 mA/cm² above the band gap of 2.57 eV, of which a film 500 nm thick on a mirror, with no reflection at its front, absorbs 2.9. With only the radiative loss of a perfect absorber with that gap, a film's efficiency would be 6.0%.", "The remaining notes are on the crystal's structure and ground state.", "The crystal lies 11 meV per atom above another structure of this formula, one from the Materials Project in space group Pnma."]}, "run_times": {"this_property": ["HSE06 single point (8 atoms, 32 k-points): 11 s on 16 vCPUs (Intel Xeon).", "r²SCAN+rVV10 single point with independent-particle optics (8 atoms, 4×4×4 k-mesh, 101 bands, k·p interpolation between the k-points): 37 s on 4 vCPUs (Intel Xeon).", "r²SCAN+rVV10 single point with independent-particle optics (8 atoms, 4×4×4 k-mesh, 1 k-point for the optics, 17 empty bands): 23 s on 4 vCPUs (Intel Xeon).", "Together these used 6.9 vCPU-minutes."]}}